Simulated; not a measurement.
{"formula": "HfS3", "space_group": "Cmcm", "property": "refractive index and optical absorption", "method": {"name": "r²SCAN+rVV10 by independent particles, moved to HSE06's gap, without excitons, local fields, phonons or spin–orbit coupling", "program": "dft", "known_error": "In our tests on 54 crystals with direct gaps over 1.2 eV, it missed the refractive index measured below the gap by 3% on average, while Abbe numbers were about a quarter too high, and absorption near the edge was often only half the measured."}, "notes": ["Local fields would lower the index and the absorption most for light polarised perpendicular to its layers. In our tests on four layered semiconductors, that index less the one within the layers was 0.2 to 0.6 too high, so a large birefringence may be half the real one, and a small one many times too small or of the wrong sign.", "The onsets share the error of HSE06's gap. In our tests on 150 semiconductors to which it gave 1 to 4 eV, HSE06 missed the measured gap by 0.3 eV on average, and was up to about 1 eV too narrow in ionic ones.", "Coordinates of k are in the reciprocal axes of the conventional cell.", "The remaining notes are on the crystal's structure and ground state.", "The gap in r²SCAN+rVV10 is typically 20 to 30% too narrow, by our tests."], "caution": "Some of these results are doubtful; see the notes after them.", "values": {"refractive_index_at_long_wavelengths": 2.67, "electronic_permittivity": 7.11, "refractive_index_at_589_nm": 2.87, "refractive_index_at_589_nm_by_polarisation": {"along a": 2.99, "along b": 2.65, "along c": 2.97}, "birefringence_at_long_wavelengths": 0.285, "birefringence_at_589_nm": 0.336, "abbe_number": null, "onset_of_direct_absorption_at_1_per_μm_eV": 2.39, "onset_above_band_gap_eV": 0.6, "onset_of_direct_absorption_at_10_per_μm_eV": 2.85, "direct_absorption_at_589_nm_per_μm": 0.24, "efficiency_of_an_ideal_solar_cell_0.5_μm_thick_by_direct_absorption_percent": 12.6}, "structure": {"cell": {"a": 5.1, "b": 18.193, "c": 3.596}, "sites": [["Hf", "4c", 0, 0.1742, 0.25], ["S", "4c", 0, 0.7239, 0.25], ["S", "8g", 0.2042, 0.9111, 0.25]], "relaxed_in": "r²SCAN+rVV10", "starting_structure": "a calculated one from the Alexandria database"}, "ground_state": {"method": "r²SCAN+rVV10", "program": "dft", "energy_above_hull_meV_per_atom": 8, "magnetic_order": "none"}, "notes_on_the_results": {"notes": ["Every transition is moved up by 0.56 eV, which makes the least direct gap 1.79 eV, as in HSE06. That is also its band gap.", "The transition across r²SCAN+rVV10's least direct gap, at the zone-boundary point k = (0, 1, 0), is forbidden or nearly so: its Kane energy 2|p|²/m is under 0.01 eV. The first transition at that point whose mean Kane energy is 1 eV or more lies 1.21 eV higher.", "Direct absorption that is under 1 per μm, but can still matter in a thick piece, begins at the least direct gap of 1.79 eV.", "Some polarisation reaches 1 per μm at 2.37 eV, and at 2.69 eV all of them do, a spread of 0.32 eV. By axis, it is first reached at 2.57 eV along a, 2.69 eV along b and 2.37 eV along c.", "Up to 9 eV, the mean ε₂, smoothed, has peaks of 2.1 at 2.9 eV, 13 at 5.6 eV and 8.3 at 7.8 eV.", "Light of 589 nm lies above the direct gap, so the index there is the real part of a complex one, which we haven't tested and which can change fast with the wavelength. The mean index rises by 0.2063 from 656 to 486 nm, for an Abbe number of 9.1, which doesn't count, since the crystal absorbs at or near those wavelengths.", "Sunlight (AM1.5G) offers 20.0 mA/cm² above the band gap of 1.79 eV, of which a film 500 nm thick on a mirror, with no reflection at its front, absorbs 9.4. With only the radiative loss of a perfect absorber with that gap, a film's efficiency would be 12.6%.", "The remaining notes are on the crystal's structure and ground state.", "The crystal lies 8 meV per atom above another structure of this formula, one from the Materials Project in space group P2_1/m."]}, "run_times": {"this_property": ["HSE06 single point with band energies (8 atoms, 96 k-points, bands at 1 k-point): 26 s on 16 vCPUs (AMD EPYC).", "r²SCAN+rVV10 single point with independent-particle optics, 2 runs (8 atoms, 96 k-points): 12 s (1 k-point for the optics, 22 empty bands) and 1.8 min (43 empty bands) on 4 vCPUs (AMD EPYC).", "Together these used 15 vCPU-minutes."]}}